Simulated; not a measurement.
{"formula": "Ti3CuAl3Ge2", "space_group": "P-62m", "property": "electric field gradients and quadrupole couplings", "method": {"name": "r²SCAN", "program": "dft", "known_error": "In our tests on 74 crystals, 83 quadrupole couplings of various elements lay typically 10% from the measured ones, and within 25% four times in five, though small ones can be far off."}, "notes": ["The gradients are for atoms at rest. Vzz is the tensor's principal value of largest size. A coupling is the size of eQVzz/h, for the isotope's tabulated quadrupole moment Q (Stone, IAEA, INDC(NDS)-0833, 2021)."], "caution": "Some of these results are doubtful; see the notes after them.", "values": {"sites": {"Ti": {"Vzz_1e21_V_per_m2": 1.15, "asymmetry": 0.1, "isotope": "49Ti", "quadrupole_coupling_size_MHz": 6.87, "highest_NQR_line_MHz": 1.47}, "Cu": {"Vzz_1e21_V_per_m2": -0.92, "asymmetry": 0.0, "Vzz_axis": "along c", "isotope": "63Cu", "quadrupole_coupling_size_MHz": 4.9, "highest_NQR_line_MHz": 2.45}, "Al": {"Vzz_1e21_V_per_m2": -0.94, "asymmetry": 0.6, "isotope": "27Al", "quadrupole_coupling_size_MHz": 3.33, "highest_NQR_line_MHz": 0.942}, "Ge": {"Vzz_1e21_V_per_m2": -3.3, "asymmetry": 0.0, "isotope": "73Ge", "quadrupole_coupling_size_MHz": 15.6, "highest_NQR_line_MHz": 2.61}}}, "structure": {"cell": {"a": 6.608, "c": 3.613}, "sites": [["Ti", "3f", 0.3922, 0, 0], ["Cu", "1a", 0, 0, 0], ["Al", "3g", 0.7522, 0, 0.5], ["Ge", "2d", "1/3", "2/3", 0.5]], "relaxed_in": "r²SCAN", "starting_structure": "a calculated one from the Alexandria database"}, "ground_state": {"method": "r²SCAN", "program": "dft", "energy_above_hull_meV_per_atom": 62, "magnetic_order": "none"}, "notes_on_the_results": {"notes": ["By Löwdin's projections, Cu's d orbitals hold 9.67 electrons, and dxy + dx²−y² − (dxz + dyz)/2 − dz² is −0.01, with z along the axis of Vzz. These counts move charge from anions to cations, so they compare only between sites with like neighbours, and to about 0.03 electron. A positive imbalance makes Vzz more positive, but uneven p orbitals, which aren't counted, often outweigh it.", "At Ti, Al and Ge, a coarser mesh of k-points may change the gradient by up to a quarter, or by 0.04 × 10²¹ V/m² where it is small."]}, "run_times": {"this_property": ["r²SCAN single point with electric field gradients (9 atoms, 3,381 k-points): 16 s on 16 vCPUs (AMD EPYC).", "r²SCAN single point with electric field gradients (9 atoms, 1,800 k-points): 27 s on 4 vCPUs (AMD EPYC).", "r²SCAN single point (9 atoms, 896 k-points): 33 s on 4 vCPUs (AMD EPYC).", "Together these used 8.3 vCPU-minutes."]}}